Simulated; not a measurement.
{"formula": "RbPdInCl6", "space_group": "P312", "property": "band gap", "method": {"name": "HSE06, without phonons or spin–orbit coupling", "program": "dft", "known_error": "In our one test on a magnet of a 4d or 5d metal HSE06's gap was about 2 eV wider than the measured one, and in 44 magnetic insulators of 3d metals it missed by 0.7 eV on average."}, "notes": ["Whether the gap is direct is judged in the zone of the magnetic cell, which is twice as large as the crystal's primitive cell and folds its bands.", "Excitations within a partly filled d shell can absorb light far below this gap.", "HSE06 with spin–orbit coupling isn't set up here for magnets.", "Spin–orbit coupling, which is left out, may change this gap.", "The remaining notes are on the crystal's structure and ground state.", "r²SCAN+rVV10 can choose the wrong magnetic order, or give one to a crystal that really has none."], "caution": "The crystal's structure or ground state is in some doubt; see the notes after the results.", "structure": {"cell": {"a": 6.497, "c": 7.281}, "sites": [["Rb", "1a", 0, 0, 0], ["Pd", "1d", "1/3", "2/3", 0.5], ["In", "1f", "2/3", "1/3", 0.5], ["Cl", "6l", 0.001, 0.3644, 0.6975]], "relaxed_in": "r²SCAN+rVV10", "starting_structure": "a calculated one from the Alexandria database"}, "values": {"band_gap_eV": 2.76, "gap_type": "indirect", "least_direct_gap_eV": 2.79, "band_gap_with_spin_orbit_eV": null}, "ground_state": {"method": "r²SCAN+rVV10", "program": "dft", "energy_above_hull_meV_per_atom": 49, "band_gap_eV": 1.55, "magnetic_order": "antiferromagnetic", "kind_of_order_is_decided_in_this_method": false}, "notes_on_the_results": {"notes": ["The remaining notes are on the crystal's structure and ground state.", "The magnetic order is undecided, since the lowest states are too close to rank with confidence.", "The gap depends on the order: in r²SCAN+rVV10 and on the same k-points, another state, with a net moment of 2.0 μB per formula unit, has a gap that is 0.10 eV narrower."]}, "run_times": {"this_property": ["HSE06 single point with band energies (18 atoms, 18 k-points, bands at 9 k-points, spin-polarised): 62 s on 32 vCPUs (AMD EPYC)."]}}